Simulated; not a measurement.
{"formula": "LaCoBN", "space_group": "P4/nmm", "property": "optical response and colour of a metal", "method": {"name": "r²SCAN", "program": "dft", "known_error": "In our tests on 21 metals, its reflectance near 633 nm missed the measured one by 4 percentage points in the median, but by 19 to 28 in copper, TiN and AuAl₂, and in an earlier test by 38 in VN."}, "notes": ["The spectrum is that of independent particles, without local fields or spin–orbit coupling. The free electrons' damping isn't calculated, but taken as 0.1 eV. The transitions between bands are smeared by 0.1 eV, and their lifetimes, which would smooth peaks and dips, are left out.", "A reflectance is a flat surface's at normal incidence, and the colour is that of its mirror reflection in daylight. They and ε are means over polarisations. The film is free-standing and has that mean ε, and the sunlight is AM1.5G. The sphere is far smaller than the wavelength, and a value for a range is a mean over photon energy.", "r²SCAN misplaces the f levels of La, so the transitions from or to them are unreliable.", "The lowest plasmon is taken as the first energy at which ε₁ rises through zero with an ε₂ under 2, or under 5 if that zero is sharp. The strongest peak of energy loss can lie far higher. Over 8 eV ε₁ often grazes zero, so the plasmon can be many eV wide, and another zero could have counted. Its energy hasn't been tested against measurement.", "The remaining notes are on the crystal's structure and ground state.", "r²SCAN puts the magnetic metals Cr, Fe and Co too low in energy beside many of their compounds, so this crystal's energy above the hull may be too high."], "structure": {"origin_choice": 2, "cell": {"a": 3.722, "c": 7.367}, "sites": [["La", "2c", 0.25, 0.25, 0.3173], ["Co", "2a", 0.75, 0.25, 0], ["B", "2c", 0.25, 0.25, 0.8673], ["N", "2c", 0.25, 0.25, 0.6654]], "relaxed_in": "r²SCAN", "starting_structure": "a calculated one, made by putting other elements into a structure from the Materials Project or the Crystallography Open Database and relaxing it with the learned potential PET-OMat"}, "values": {"unscreened_plasma_energy_of_free_electrons_eV": 2.65, "least_unscreened_plasma_energy_over_polarisations_eV": 2.56, "polarisation_of_plasmon_and_onset": "none, as they are those of the mean ε", "lowest_plasmon_eV": 12.63, "interband_onset_eV": null, "reflectance_percent": {"450 nm": 39, "550 nm": 46, "633 nm": 44, "650 nm": 44}, "permittivity_at_633_nm": {"ε1": 5.6, "ε2": 15}, "interband_ε2": {"0.5 eV": 6.9, "0.75 eV": 10, "1 eV": 17, "1.25 eV": 18, "1.5 eV": 17, "2 eV": 15, "3 eV": 9.9, "5 eV": 5.3}, "colour_CIELAB": {"L*": 73, "a*": -3, "b*": 6, "C*": 7}, "sunlight_absorbed_by_an_opaque_piece_percent": 55, "daylight_through_a_10_nm_film_percent": 30, "width_of_hyperbolic_range_eV": 0.0, "absorption_of_a_small_sphere_in_water_um2_per_um3": {"400 to 700 nm": 17, "700 to 1350 nm": 5.3}, "mean_interband_ε2_from_800_to_2500_nm": 14}, "ground_state": {"method": "r²SCAN", "program": "dft", "energy_above_hull_meV_per_atom": 21, "magnetic_order": "none"}, "notes_on_the_results": {"notes": ["The free electrons' plasma energy is 2.65 eV (2.7 across c and 2.6 along c). The mean ε₁ first rises through zero at 0.54 eV, but with an ε₂ of 12 that is too damped to count as a plasmon. The lowest zero that is sharp, or has little loss, is the plasmon at 12.63 eV.", "Up to 8 eV, the mean ε₂ of the transitions between bands has a local peak of 19 at 1.2 eV. It is already over 1 at 0.3 eV, the lowest energy that is looked at, so no onset is given. A clear window, in which it stays under 1 just above the plasmon, is looked for only where the plasmon lies under 5 eV.", "At 633 nm, by axis, ε is 5.5 + 13i across c and 5.7 + 21i along c. Depending on the polarisation, it reflects 41% across c and 51% along c, a contrast of 10 points.", "Between 0.5 and 5 eV, a small sphere of it in water absorbs with its most prominent peak at 4.64 eV, where its cross-section for each volume is 45 μm² per μm³ and ε is −0.22 + 5.2i for the polarisation that absorbs most. The sphere's plasmon needs ε₁ near −3.5 and a small ε₂.", "From 3.04 eV to 3.72 eV, ε₁ is negative for one polarisation and positive for another, and that is the widest of several such stretches. But to count as hyperbolic it has to be larger in size than ε₂ in both, and no such range is 0.05 eV wide. Within that stretch it comes nearest at 3.44 eV, where ε is 3.1 + 6.6i across c and −2.7 + 9.2i along c."]}, "run_times": {"this_property": ["r²SCAN single point with independent-particle optics (8 atoms, 576 k-points, 105 bands, k·p interpolation between the k-points): 60 s on 4 vCPUs (AMD EPYC)."]}}